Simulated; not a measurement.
{"formula": "YMgSb", "space_group": "I4/mmm", "property": "plasma frequency and Fermi velocity", "method": {"name": "r²SCAN+rVV10", "program": "The DFT code and BoltzTraP2 26.3.1", "known_error": "In our tests on 28 metals, its plasma frequencies missed the measured ones by 13% in the median and were mostly too high, most of all in the magnets Fe and FeSn, at 1.7 and 2.6 times the measured."}, "notes": ["BoltzTraP2 interpolated the bands from 161 irreducible k-points. The sums over the Fermi surface are at 300 K, without spin–orbit coupling. The plasma frequency is Drude's, unscreened. All electrons are taken to have one mean free path λ, which isn't calculated. Correlations that make electrons heavier are left out."], "structure": {"cell": {"a": 4.35, "c": 15.698}, "sites": [["Y", "4e", 0, 0, 0.1702], ["Mg", "4c", 0, 0.5, 0], ["Sb", "4e", 0, 0, 0.3649]], "relaxed_in": "r²SCAN+rVV10", "starting_structure": "a calculated one, made by putting other elements into a structure from the Materials Project or the Crystallography Open Database and relaxing it with the learned potential PET-OMat"}, "values": {"plasma_frequency_eV": 3.73, "rms_fermi_velocity_1e5_m_per_s": 6.15, "resistivity_times_mean_free_path_1e-16_ohm_m2": 23.3, "lowest_plasma_frequency_eV": 1.78, "highest_plasma_frequency_eV": 4.39, "resistivity_times_mean_free_path_along_best_axis_1e-16_ohm_m2": 16.9, "resistivity_times_mean_free_path_along_worst_axis_1e-16_ohm_m2": 95.9}, "ground_state": {"method": "r²SCAN+rVV10", "program": "dft", "energy_above_hull_meV_per_atom": 62, "magnetic_order": "none"}, "notes_on_the_results": {"notes": ["The plasma frequency is 4.39 eV in the ab plane and 1.78 along c, with a root mean square of 3.73. On their own k-mesh, these sums have 0.35 states per eV and atom at the Fermi level.", "The resistivity times λ is 16.9 × 10⁻¹⁶ Ω m² in the ab plane and 95.9 along c, with a harmonic mean of 23.3."]}, "run_times": {"this_property": ["r²SCAN+rVV10 single point with band energies (6 atoms, 400 k-points, bands at 60 k-points): 11 s on 4 vCPUs (AMD EPYC).", "r²SCAN+rVV10 single point with band energies, 2 runs (6 atoms, 400 k-points): 6 s (bands at 161 k-points) and 7 s (bands at 320 k-points) on 16 vCPUs (AMD EPYC).", "BoltzTraP2, band interpolation and Boltzmann transport, 2 runs (6 atoms, 4 bands): 3 s (60 irreducible k-points) and 3 s (161 irreducible k-points) on 4 vCPUs (AMD EPYC).", "Together these used 4.6 vCPU-minutes."]}}